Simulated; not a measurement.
{"material": "Pm-3m NbRh₃(100) on I4/mmm NbGa₃(001)", "family": "joints between two conductors", "design": {"substrate": "NbGa3", "film": "NbRh3", "fit": 1}, "method": "One abrupt interface between two stoichiometric slabs in vacuum, at 0 K, with the film strained to the substrate. Indices are on the axes of each space group's standard setting. Each crystal was relaxed beforehand in r²SCAN+rVV10 in VASP. The learned potential PET-MAD ranked its faces and endings, and with D3 chose the arrangement, and but for magnetic metals and some other magnets set the film's thinning and inner displacements and each slab's far face, which DFT holds as they are. r²SCAN+rVV10 in our DFT code (PAW, 480 eV, dipole correction) relaxed up to 6 Å on each side of the interface, and the same atoms of each slab alone, for up to three pairs of endings. The values are those of the pair with the highest work of separation less the cost of its two cuts, which is the potential's less what the bare slabs gain in DFT.", "check_against_measurements": {"summary": "The works were compared with published values for 30 pairs. The 6 pairs of solid elements, whose values rest on estimated surface energies, were 0.27 J/m² off (root mean square), but the 24 of a metal on a carbide, nitride or boride, mostly measured as liquid drops and then raised by 28% (the median by which the solid metals' calculated surface energies exceed their liquids' measured surface tensions), were 1.3 J/m² too high on average, and their differences hardly beat predicting none (1.15 against 1.26 J/m²). The work functions of 41 faces, nearly all of elements, were 0.31 eV off, and 0.11 eV too low on average. Works between other compounds, and the distance, are unchecked. About a fifth of the library was added after this comparison: most of its magnets, ordered alloys and semimetals, every crystal of over 24 atoms, and those with Pr, Nd or a noble gas.", "properties": {"work of separation": {"bar": "missed, with an error in a change of 1.18 J/m², against a bar of 0.45 and 1.44 for predicting no change", "least_change_taken_as_resolved": "1.45 J/m²"}, "contact potential": {"bar": "missed, with an error in a change of 0.41 eV, against a bar of 0.30 and 0.82 for predicting no change", "least_change_taken_as_resolved": "0.45 eV"}}}, "warnings": ["Nothing tests how far the two crystals would react in time, or whether this interface could be grown. Other faces, endings or oxygen contents can give very different values."], "substrate": {"formula": "NbGa3", "space_group": "I4/mmm", "lattice_lengths_A": [3.779, 3.779, 8.69], "face": "(001)", "cells_in_the_ending": 1, "outer_planes_before_relaxing": "Ga₂, NbGa at 2.2 Å", "on_the_relaxed_bare_face": "each element's outermost atom lies at a depth of 0.0 Å for Ga and 2.3 Å for Nb", "bare_work_function_eV": 4.67}, "film": {"formula": "NbRh3", "space_group": "Pm-3m", "lattice_lengths_A": [3.86, 3.86, 3.86], "face": "(100)", "cells_in_the_ending": 1, "outer_planes_before_relaxing": "Rh₂, NbRh at 1.9 Å", "on_the_relaxed_bare_face": "each element's outermost atom lies at a depth of 0.0 Å for Rh and 1.8 Å for Nb", "note": "The lattice lengths are the unstrained crystal's, and the bare levels the strained film's.", "bare_work_function_eV": 4.66}, "fit": "1 cell of NbRh₃(100) on 1 of NbGa₃(001), with [001] along [100], in 14.3 Å² and 24 atoms; the film is strained by −2.1% and −2.1% in the plane and +2.1% along its normal", "values": {"work_of_separation_J_per_m2": 5.08, "shortest_distance_across_A": 2.56, "contact_potential_eV": -0.01}, "standard_errors": {"work_of_separation_J_per_m2": 0.04, "contact_potential_eV": 0.28, "shortest_distance_across_A": 0.07}, "definitions": {"work_of_separation_J_per_m2": "The energy to part the interface into two relaxed slabs, with the film still strained.", "shortest_distance_across_A": "The shortest distance between an atom of the substrate and one of the film.", "contact_potential_eV": "The film's work function less the substrate's, on the bare faces that join.", "standard_errors": "Rough allowances for tied endings, a field in a slab, charge in r²SCAN's bands or a semimetal's gap on the k-mesh. They aren't statistical, and leave out the method's own error."}, "search": ["the learned potential PET-MAD, with D3's dispersion, relaxed 32 placings of 4 pairs of endings, and has a work of separation of 5.28 J/m² for this one", "NbGa₃ ends, before relaxing and in one cell of its face, in Ga₂, NbGa at 2.2 Å", "NbRh₃ ends, before relaxing and in one cell of its face, in Rh₂, NbRh at 1.9 Å"], "other_endings": ["in the same DFT with NbGa₃ ending in NbGa, Ga₂ at 2.2 Å and NbRh₃ ending in NbRh, Rh₂ at 1.9 Å, which ranks 0.08 J/m² behind: contact potential +0.55 eV and work of separation 5.01 J/m², with a bare work function of 4.42 eV for NbGa₃, a bare work function of 4.97 eV for NbRh₃ and Rh–Ga nearest across (its joined cell's furthest atom, of Ga, moved 0.40 Å)", "in the same DFT with NbGa₃ ending in NbGa, Ga₂ at 2.2 Å, which ranks 0.12 J/m² behind: contact potential +0.24 eV and work of separation 4.99 J/m², with a bare work function of 4.42 eV for NbGa₃ and Rh–Ga nearest across (its joined cell's furthest atom, of Ga, moved 0.37 Å)", "another pair of endings ties with the first, in this ranking or in the potential's alone, so its values could have come first"], "bonding": "shortest distance across 2.56 Å (Rh–Ga, the film's atom first); contacts within 1.17 times their covalent radii and 0.7 Å of both atoms' shortest: Rh–Ga 56.0 per nm² at 2.56–2.62 Å", "structure": {"cell_A": [[3.779, 0.0, 0.0], [0.0, 3.779, 0.0], [0.0, 0.0, 35.84]], "symbols": "Nb Ga Ga Ga Nb Ga Ga Ga Nb Ga Ga Ga Nb Rh Rh Rh Nb Rh Rh Rh Nb Rh Rh Rh", "substrate_atoms": 12, "positions_from_the_learned_potential_A": [[1.89, 1.89, 7.03], [0.01, 3.77, 6.56], [1.89, 3.78, 9.07], [0.0, 1.89, 9.07], [0.0, 3.78, 11.32], [1.89, 1.89, 11.18], [3.78, 1.89, 13.43], [1.89, 0.0, 13.43], [1.89, 1.89, 15.61], [0.0, 3.78, 15.59], [1.89, 3.78, 17.76], [0.0, 1.89, 17.76], [0.0, 1.89, 29.28], [1.9, 3.77, 29.27], [1.89, 1.89, 27.38], [0.0, 3.77, 27.38], [0.0, 1.89, 25.37], [1.89, 3.78, 25.4], [1.89, 1.89, 23.44], [0.0, 3.78, 23.45], [0.0, 1.89, 21.45], [1.89, 3.78, 21.48], [1.89, 1.89, 19.49], [0.0, 3.78, 19.55]], "relaxed_positions_A": [[1.89, 1.89, 7.03], [0.01, 3.77, 6.56], [1.89, 3.78, 9.07], [0.0, 1.89, 9.07], [0.0, 3.78, 11.32], [1.89, 1.89, 11.18], [3.78, 1.89, 13.45], [1.89, -0.0, 13.43], [1.89, 1.89, 15.66], [0.0, 3.78, 15.62], [1.89, 3.78, 17.84], [0.0, 1.89, 17.8], [0.0, 1.89, 29.33], [1.89, 3.78, 29.32], [1.89, 1.89, 27.43], [0.0, 3.78, 27.43], [0.0, 1.89, 25.42], [1.89, 3.78, 25.45], [1.89, 1.89, 23.49], [0.0, 3.78, 23.49], [0.0, 1.89, 21.5], [1.89, 3.78, 21.53], [1.89, 1.89, 19.56], [0.0, 3.78, 19.61]], "largest_force_eV_per_A": 0.019}, "run_times": ["structure search with the learned potential PET-MAD and D3 (24 atoms): 63 s on 16 vCPUs (Intel Xeon).", "r²SCAN+rVV10 relaxation of a slab in our DFT code, 7 runs (12 to 24 atoms): 31 to 87 s each on 16 vCPUs (Intel Xeon).", "r²SCAN+rVV10 single point of a slab in our DFT code, 7 runs (12 to 24 atoms): 20 to 92 s each on 16 vCPUs (Intel Xeon)."]}